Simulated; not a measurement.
{"formula": "RhSb3", "space_group": "Im-3", "property": "an insulator's gap by self-consistent GW, with excitons in the screening", "method": {"name": "QSGW with the vertex, starting from the crystal as relaxed in HSE06", "program": "Our DFT code; VASP 6.6.1", "in_general": "Quasiparticle self-consistent GW, with a vertex that adds the attraction between electrons and holes to its screening, and so removes most of plain QSGW's excess. A like method missed measured gaps by 0.3 eV on average over 101 crystals (Großmann and colleagues, 2025). Spin–orbit coupling and phonons, which both narrow gaps, are left out. Our DFT code calculates the first step and VASP the further cycles. Our own scripts extrapolate the first step in plane waves and k-points, add the cycles' change, corrected for their coarse mesh, and interpolate onto denser bands."}, "values": {"band_gap_by_QSGW_with_the_vertex_in_eV": null, "least_direct_gap_by_QSGW_with_the_vertex_in_eV": null}, "structure": {"cell": {"a": 9.25}, "sites": [["Rh", "8c", 0.25, 0.25, 0.25], ["Sb", "24g", 0, 0.1543, 0.3401]], "relaxed_in": "HSE06", "starting_structure": "a measured one from the Crystallography Open Database"}, "notes_on_the_results": {"notes": ["QSGW with the vertex: no result. With the vertex the cycles or their screening don't settle, or the gap closes, on 4 k-points. It counts as no value, but in a run on 4 k-points, with no correction, the gap in successive cycles was 1.03, 0.71, 0.91, 0.80, 0.86, 0.80, 0.85, 0.81, 0.87, 0.80, 0.87 eV. In the last three the vertex multiplied ε∞ by 0.23, 0.31, 0.23, whereas a sound run has a steady factor of between 1 and 1.5. So coarse a mesh may be the cause.", "Its first step, G₀W₀ from HSE06 by our DFT code, gives a gap of 0.34 eV without spin–orbit coupling, with a numerical error of about ±0.06 eV. So narrow a gap in HSE06 screens too strongly, and one step of GW from it is unreliable. Spin–orbit coupling on Sb can narrow the gap by tenths of an eV or more where its p or d states form a band edge, above all a degenerate one."]}, "run_times": {"this_calculation": ["Our DFT code, G₀W₀@HSE06 quasiparticle energies with their ground state, 4 runs (16 atoms): from 2.7 min (1 k-point, 1,127 bands, 105 eV screening cutoff) to 24 min (1 k-point, 3,928 bands, 260 eV screening cutoff) on 16 vCPUs, summing to 44 min.", "Our DFT code, G₀W₀@HSE06 quasiparticle energies with their ground state (16 atoms, 32 k-points, 1,023 bands, 100 eV screening cutoff): 12 min on 60 vCPUs (Intel Xeon).", "Our DFT code, G₀W₀@HSE06 quasiparticle energies with their ground state (16 atoms, 1 k-point, 1,023 bands, 100 eV screening cutoff): 2.7 min on 4 vCPUs (AMD EPYC).", "Our DFT code, r²SCAN single point with band energies (16 atoms, 5×5×5 k-mesh, bands at 3 k-points): 12 s on 4 vCPUs (Intel Xeon)."]}}